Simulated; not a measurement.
{"formula": "Ca6In2NSe", "space_group": "Fm-3m", "property": "magnetic ground state among collinear orders", "method": {"name": "r²SCAN+rVV10", "program": "dft", "known_error": "On insulators without a U in our tests, it told rightly whether a magnet has a net moment or is an antiferromagnet in 124 of 135, missed measured ordered moments by 0.4 μB on average, and gave an order to 9 of 22 that really have none. Its competing phases and elements may have used any of our builds. Put on one zero, their energies agreed within 0.13 meV per atom in nine of ten, but about one magnetic run in fifty ended in another state."}, "notes": ["The moments are spins alone, and a site's is that within a sphere whose radius is about 0.4 of its atom's shortest bond."], "caution": "Some of these results are doubtful; see the notes after them.", "values": {"magnetic_order": "antiferromagnetic", "kind_of_order_is_decided_in_this_method": true, "net_moment_μB_per_formula_unit": 0.0, "site_moments_μB": {"In": [0.32, -0.32]}, "list_of_orders": [{"order": "the ground state's order (spins opposed in half of the In–In pairs at 5.18 Å)", "energy_meV_per_magnetic_atom": -49}, {"order": "spins opposed in 1/6 of the In–In pairs at 5.18 Å", "energy_meV_per_magnetic_atom": -17.0}, {"order": "parallel spins (0.1 μB on In)", "energy_meV_per_magnetic_atom": 0}, {"order": "no moments", "energy_meV_per_magnetic_atom": 7.2}]}, "structure": {"cell": {"a": 10.367}, "sites": [["Ca", "24e", 0.2307, 0, 0], ["In", "8c", 0.25, 0.25, 0.25], ["N", "4a", 0, 0, 0], ["Se", "4b", 0.5, 0.5, 0.5]], "relaxed_in": "r²SCAN+rVV10", "starting_structure": "a calculated one from the Alexandria database"}, "ground_state": {"method": "r²SCAN+rVV10", "program": "dft", "energy_above_hull_meV_per_atom": 86}, "notes_on_the_results": {"notes": ["By their coarse meshes of k-points, the list's energies can be several meV off.", "Spins are opposed in half of the In–In pairs at 5.18 Å and in half at 7.33 Å. The spins form (111) layers 3.0 Å apart, two up and two down.", "This is the lowest state found from seven collinear starts. The list's distances and energies, per In, are from rougher runs with fewer k-points, on the structure relaxed from parallel spins. With the two compared states relaxed and with the full k-points, this state lies 64 meV per In below the state without moments. The list leaves out further states, from +21 up. In the list, the states at −17.0, 0 and +7.2 are metals.", "In its magnetic order, a distortion strains the crystal by up to 0.4% and shifts atoms by up to 0.01 Å, which is averaged out in the structure that is given.", "In r²SCAN+rVV10, a gap as narrow as this crystal's is often half the real one, or less."]}}